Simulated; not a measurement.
{"molecule": "GaBr3(SMe2)", "what": "The cross section and rate for the ionisation of tribromo(dimethyl sulfide)gallium by electrons, with its polarisability, in the gas", "formula": "C2H6Br3GaS", "ligands": {"SMe2": "dimethyl sulfide"}, "about": "Each species is calculated as one molecule in vacuum, in its lowest form found. Molecules are chosen to fill series, and some have never been made.", "series": ["The ions of MBr3(SMe2), in the gas", "The ions of Ga(SMe2)X3, in the gas", "The ions of GaBr3L (L neutral), in the gas"], "method": {"structure": "The lowest form found of the neutral, a singlet, from starts that the learned potential OrbMol-v2 proposed. It was relaxed in ωB97X-D3(BJ), in PySCF.", "cross_section": "The binary-encounter-Bethe (BEB) model of Kim and Rudd (Phys. Rev. A 50, 3954), a formula with no fitted constant, on the binding and kinetic energies of Hartree–Fock orbitals from PySCF 2.15.1. Those are in def2-TZVP. The level with the largest share (90%) of the orbital that ωB97X-D3(BJ)'s ion lacks is moved to ωB97M-V's vertical ionisation energy, as is any that lies above that, and the others keep Hartree–Fock's energies, which are often too deep. The rates depend strongly on those levels, so they're rougher than the peak. It's the total over all the ions that a collision gives, but leaves out excitation followed by autoionisation. Orbitals of like energies are listed together. Atoms beyond Ne have that basis uncontracted, and SBKJC core potentials, after Huo and Kim (Chem. Phys. Lett. 319, 576). Ionisation from those cores is left out.", "on_G₀W₀'s_levels": "The same sum, on ωB97X-D3(BJ)'s orbitals in that basis, with their binding energies from PySCF's G₀W₀ (density-fitted, by analytic continuation), and with no level moved. Each estimates a band of the photoelectron spectrum, without spin–orbit coupling, though beyond about 20 eV a real band often breaks up into satellites. Levels that DFT puts deeper than 40 eV only keep DFT's energies, and are marked so. A level's make-up is Löwdin's, in the free atoms' orbitals.", "dipole_and_polarisability": "ωB97M-V without its VV10 term, in PySCF, with all electrons in x2c-TZVPPall and diffuse functions. The polarisability is the electronic part alone, from the dipole in small static fields."}, "checks_against_measurements": ["On 13 measured peak cross sections of main-group molecules (etchants, CO2 and halides of Si, Ga, Ge and Sn), BEB on Hartree–Fock's levels is off by a mean of 1.54 Å² (20.6%), and it misses the limits that were set beforehand (20% in values, 50% in their differences, and 85% of those with the right sign). Its mean signed error is -9.8%, and its largest is 3.71 Å². Its differences between related molecules are 38% off, and 10 of the 11 that are clearly not zero have the right sign. On those 13, BEB on G₀W₀'s levels is off by 22.7%, and misses the limits too. On 7 more (alcohols, oxides of nitrogen and C2H2), which are too few to judge, the two are off by 12.5% and 20.6%, or 16.1% and 19.5% with a rough value for SiMe4.", "The rates, and the cross sections away from the peak, aren't checked.", "On 240 measured photoelectron bands up to 20 eV, of 50 small closed-shell molecules with no metal (matched in order), G₀W₀ is off by a mean of 0.24 eV (1.6%) and at most 1.0 eV, which passes the limit of 3% that was set beforehand. On 58 measured first bands of closed shells, many with heavy atoms, G₀W₀ is off by a mean of 0.15 eV (1.3%) and at most 0.5 eV, which passes the limit of 3% that was set beforehand. Radicals' aren't checked.", "On 16 measured polarisabilities (of hydrides, halides, three metallocenes and OsO4), ωB97M-V is off by a mean of 0.31 Å³ (3.6%), which passes the limit of 6% that was set beforehand, as do its trends. It had no case like this one, so this counts as unchecked."], "vertical_ionisation_energy_eV": {"ωB97M-V": 10.06, "PBE0-D3(BJ)": 9.54, "r²SCAN-D4": 9.27, "B2GP-PLYP-D3(BJ)": 10.04, "CCSD(T)": 10.07}, "Hartree–Fock_orbitals_[binding_eV,kinetic_eV,electrons]": [[10.8, 18.7, 2, "moved to the ionisation energy"], [11.0, 21.2, 6], [11.3, 19.7, 4], [12.2, 21.4, 2], [12.6, 19.9, 4], [13.9, 23.6, 2], [15.1, 29.2, 2], [15.9, 21.2, 2], [16.7, 27.2, 2], [17.2, 26.1, 2], [17.8, 24.0, 2], [18.3, 22.0, 2], [23.7, 27.0, 2], [27.3, 20.6, 2], [27.3, 27.1, 4], [27.9, 16.7, 2], [30.9, 24.4, 2], [33.6, 347.5, 10], [124.7, 166.7, 6], [180.6, 88.5, 2], [307.5, 435.9, 4]], "BEB_cross_section_Å²": {"12 eV": 0.927, "15 eV": 4.17, "20 eV": 9.64, "30 eV": 16.8, "50 eV": 22.2, "70 eV": 22.9, "100 eV": 21.8, "200 eV": 16.8, "500 eV": 9.75, "1000 eV": 5.92}, "its_peak": {"eV": 67, "Å²": 22.9}, "BEB_rate_coefficient_for_Maxwellian_electrons_m³_per_s": {"kT = 2 eV": {"value": 6e-16, "with_the_methods'_highest_and_lowest_ionisation_energies": [6e-16, 7e-16]}, "kT = 3 eV": {"value": 5.2e-15, "with_the_methods'_highest_and_lowest_ionisation_energies": [5.2e-15, 5.7e-15]}, "kT = 5 eV": {"value": 3.4e-14, "with_the_methods'_highest_and_lowest_ionisation_energies": [3.4e-14, 3.6e-14]}, "kT = 10 eV": {"value": 1.7e-13, "with_the_methods'_highest_and_lowest_ionisation_energies": [1.7e-13, 1.8e-13]}}, "on_G₀W₀'s_levels": {"G₀W₀_levels_[binding_eV,kinetic_eV,electrons,make-up]": [[10.1, 18.9, 2, "100% Br 4p"], [10.4, 22.3, 6, "87% Br 4p"], [10.6, 20.8, 4, "98% Br 4p"], [11.5, 22.0, 2, "40% S 3p, 35% Br 4p"], [11.9, 20.8, 4, "78% Br 4p"], [13.1, 24.7, 2, "36% S 3p"], [14.3, 29.9, 2, "56% C 2p, 23% H 1s"], [14.9, 22.6, 2, "36% Br 4p, 23% Ga 4s"], [15.6, 27.6, 2, "60% C 2p, 35% H 1s"], [16.0, 26.4, 2, "54% C 2p, 23% H 1s"], [16.6, 24.1, 2, "56% C 2p, 27% H 1s"], [16.8, 21.7, 2, "40% C 2p, 20% S 3p"], [21.1, 29.5, 2, "26% S 3s, 25% H 1s"], [23.4, 46.2, 4, "74% Br 4s"], [23.8, 40.0, 2, "77% Br 4s"], [24.0, 37.8, 2, "46% C 2s, 30% H 1s"], [26.8, 45.3, 2, "37% S 3s, 26% C 2s"], [26.9, 353.1, 4, "100% Ga 3d"], [27.0, 312.1, 6, "89% Ga 3d"], [106.5, 165.6, 6, "100% Ga 3p", "DFT's"], [157.3, 87.9, 2, "100% Ga 3s", "DFT's"], [281.4, 435.5, 4, "99% C 1s", "DFT's"]], "BEB_cross_section_Å²": {"12 eV": 1.56, "15 eV": 5.36, "20 eV": 11.5, "30 eV": 19.3, "50 eV": 24.8, "70 eV": 25.3, "100 eV": 24.0, "200 eV": 18.5, "500 eV": 10.7, "1000 eV": 6.51}, "its_peak": {"eV": 65, "Å²": 25.4}, "BEB_rate_coefficient_for_Maxwellian_electrons_m³_per_s": {"kT = 2 eV": 8.3e-16, "kT = 3 eV": 6.7e-15, "kT = 5 eV": 4.1e-14, "kT = 10 eV": 2e-13}, "agreement": "Its first level, at 10.14 eV, is within 1% of ωB97M-V's vertical ionisation energy without its spin–orbit shift. Its peak is 11% above that on Hartree–Fock's levels, and its rate at kT = 3 eV is 29% above theirs."}, "in_ωB97M-V": {"dipole_moment_D": 6.17, "mean_polarisability_Å³": 20.8}, "atoms_in_ωB97X-D3(BJ)_Å": "Ga 0.000 0.000 0.000; Br 0.957 1.959 -0.744; Br -2.108 -0.408 -0.801; Br 0.471 -0.540 2.177; C 1.092 -1.114 -2.854; S 1.249 -1.674 -1.156; C 2.930 -1.189 -0.760; H 1.354 -0.050 -2.925; H 0.040 -1.255 -3.136; H 1.737 -1.726 -3.497; H 3.630 -1.807 -1.337; H 3.066 -1.374 0.315; H 3.074 -0.121 -0.972", "run_times": ["ωB97X-D3(BJ) relaxations of a neutral species, with its vibrations, and its single points in four functionals and with spin–orbit coupling, and its ions at that structure, its Hartree–Fock orbitals and its dipole in small fields, in PySCF (13 atoms): 1,346 s on 8 vCPUs (AMD EPYC).", "ωB97X-D3(BJ) single points of a neutral and its cation, with the neutral's Hartree–Fock orbitals and G0W0 levels, in PySCF (13 atoms): 654 s on 8 vCPUs (AMD EPYC)."]}